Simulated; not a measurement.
{"material": "amorphous SiO₂/largely crystalline HfO₂ with an oxide layer of Ra, at 3.6×10¹⁴ cations/cm²", "family": "thinner and thicker dipole layers between amorphous silica and largely crystalline hafnia", "design": {"dopant": "Ra", "codopant": null, "share": 50, "cations": 4}, "added_cations_1e14_per_cm2": {"Ra": 3.63}, "method": "Learned potentials made this structure. NEP89 quenched the two films, and PET-MAD relaxed them, and then, with every mass set to 25 u, melted the middle of the stack at 5000 K, held it at 3200 K for 4.5 ps, cooled it to 1400 K in 9 ps and then to 100 K, and relaxed it. r²SCAN at 500 eV (PAW, Γ point, dipole correction) then relaxed it for up to 12 steps, towards 0.12 eV/Å. Atoms tagged 0 stayed where the potentials put them, and those tagged 2 moved as one body. The undoped stacks' and crystalline oxides' values were calculated beforehand in the DFT code, with the same PAW files. A threshold shift is the vacuum step of a blank, which is the same stack with a layer of HfO₂, less this stack's. The blank's layer has as many cations as this one. What HSE06 adds to the blank is taken from a blank with eight. No cell was tested for whether bonds still join the silica to the hafnia.", "check_against_measurements": "At this dose the method failed its check. With La, Al and Y, mean shifts from the blank were 0.165 V off, where predicting no shift gives 0.166, though the three came out in the measured order. From the stack with no layer, which wasn't the check's zero, they were 0.05 V off. The measured values were interpolated or scaled from other doses, and the other elements and quantities are unchecked at this one. No measured shift was compared for Ra.", "limits": "There is no silicon channel, gate metal or fixed charge, and the layer was put at the interface by hand. The potentials have no explicit long-range electrostatics. PET-MAD's energies favour large dipoles more than r²SCAN's do, so it probably exaggerates differences between layers. The slab's free faces can set its gap. The melt's height is fixed by an assumed volume for each oxide, which the added thickness mostly repeats.", "note": "This is one small glass. Its step scatters from glass to glass by 0.6 to 1.2 V, depending on the layer, so only the mean of many is a prediction. A state's shares are as the DFT code divides it among the atoms, and another division would give other shares.", "zero_of_the_shifts": "The blank only adds HfO₂ to HfO₂, which should shift nothing, yet its vacuum step lies 0.21 ± 0.05 V from that of the stack with no layer, for an unknown cause. So the zero of these shifts is unsure by about that much, and those from the blank were mostly more negative than the measured ones.", "threshold_shift_of_all_cells_V": {"mean": -0.875, "standard_error": 0.082, "cells": 128, "mean_from_the_stack_with_no_layer": -0.662}, "r2SCAN": {"vacuum_step_hafnia_less_silica_eV": -1.172, "slab_gap_eV": 4.422, "highest_filled_state_shares": {"Si": 0.0, "O": 0.95, "Hf": 0.05, "Ra": 0.0}, "lowest_empty_state_shares": {"Si": 0.01, "O": 0.43, "Hf": 0.51, "Ra": 0.06}, "threshold_shift_V": -1.043, "largest_force_left_eV_per_angstrom": 0.11, "dopants": {"Ra": {"effective_coordination_number": 5.97, "oxygen_bond_angstrom": 2.818, "share_of_its_oxygens_on_Si": 0.65, "share_of_its_oxygens_on_Hf": 0.48}}, "Si_O_Si_bridges": 44, "oxygens_on_one_Si": 8, "O_O_bonds": 0}, "structure_from_the_learned_potentials": {"cell_angstrom": [10.5, 10.5, 28.0], "elements": "Si O Si Si Si O O Si O O Si O O O O O Si O Si O O O O Si O Si Si O O O O Si O O O Si Si Si O O O Si Si Si Si O Si O O O O O O Si O O Si O O O O O O O O O Si O O Si O O Hf Hf O O O O Hf O Hf O O O O O O O Hf O O O O Hf Hf O O O Hf Hf O O Hf Hf O O O Hf O O O O O O O Hf Hf O Hf O O O O O O O O Hf O Hf O Hf Hf O O Hf O Hf O Hf O Hf Hf O O O O Ra Ra O Ra Ra", "tags": "00010100000110000111010101100011010000111011011010101100001101001110101121222121112211121121222212212221221122112221221111221112121121122122111111111111", "positions_angstrom": [[4.517, 4.554, 6.085], [3.075, 4.313, 6.779], [4.161, 9.939, 6.102], [8.288, 7.203, 11.798], [8.043, 7.101, 6.168], [4.217, 0.095, 10.118], [4.951, 3.144, 5.429], [3.866, 0.668, 8.583], [1.1, 3.578, 8.445], [8.564, 9.489, 8.534], [5.426, 1.963, 6.446], [10.102, 10.229, 10.757], [7.422, 0.227, 10.85], [9.339, 2.092, 8.174], [1.422, 2.11, 6.338], [8.844, 5.83, 5.572], [1.598, 0.598, 6.919], [6.722, 6.844, 11.915], [3.704, 9.299, 11.034], [6.182, 10.424, 13.362], [9.036, 8.365, 6.23], [4.074, 9.781, 15.174], [6.899, 2.22, 7.011], [0.505, 4.584, 14.045], [2.257, 0.732, 8.397], [5.98, 3.849, 12.45], [8.632, 9.81, 10.168], [7.51, 6.721, 7.666], [4.508, 1.939, 7.8], [8.569, 0.456, 6.277], [0.288, 6.254, 14.164], [9.065, 4.354, 11.634], [5.689, 4.797, 7.192], [5.755, 2.225, 12.042], [2.621, 10.382, 5.883], [6.006, 6.187, 7.964], [9.541, 4.578, 6.287], [8.461, 1.982, 6.792], [4.971, 5.009, 11.706], [5.804, 6.084, 9.535], [9.222, 5.953, 11.395], [9.264, 9.726, 7.066], [4.99, 9.376, 13.865], [10.29, 7.818, 13.905], [1.624, 3.633, 6.892], [2.102, 9.279, 10.814], [0.873, 9.854, 11.746], [5.227, 0.574, 5.631], [5.395, 7.847, 14.044], [0.638, 4.596, 6.028], [1.214, 0.56, 12.751], [5.017, 7.252, 7.244], [10.475, 8.688, 15.234], [5.4, 6.461, 11.036], [9.304, 4.631, 7.921], [4.519, 5.859, 5.094], [5.155, 7.275, 5.617], [0.322, 10.137, 7.111], [7.497, 4.142, 11.91], [4.379, 7.764, 10.934], [6.736, 7.377, 5.233], [2.048, 4.303, 13.753], [4.384, 8.617, 5.196], [4.37, 9.854, 7.742], [9.958, 4.001, 12.935], [9.669, 3.558, 10.37], [6.907, 0.978, 12.27], [8.979, 3.137, 5.77], [0.559, 8.485, 12.653], [10.008, 3.449, 8.806], [3.929, 9.655, 12.61], [5.728, 4.093, 14.006], [3.736, 2.892, 21.386], [2.042, 6.542, 18.675], [8.979, 1.482, 20.9], [3.738, 1.52, 22.86], [1.988, 4.01, 21.083], [3.711, 0.126, 18.846], [0.237, 2.896, 21.381], [5.477, 5.083, 17.146], [5.497, 1.201, 18.787], [2.05, 2.602, 17.222], [5.484, 1.482, 20.9], [3.733, 6.78, 22.831], [1.926, 10.332, 17.06], [0.268, 5.378, 18.826], [7.295, 0.098, 19.108], [1.991, 9.267, 21.072], [5.462, 6.544, 18.741], [7.218, 2.605, 19.268], [7.236, 4.341, 22.904], [8.83, 5.034, 17.189], [3.732, 4.338, 22.906], [0.239, 8.15, 21.352], [5.484, 5.488, 22.469], [8.984, 4.007, 21.089], [5.609, 7.816, 17.132], [3.742, 9.576, 22.89], [8.989, 0.226, 22.477], [0.24, 9.065, 17.356], [5.484, 4.008, 21.094], [0.238, 4.341, 22.898], [7.239, 8.147, 21.356], [3.751, 3.878, 17.701], [0.235, 6.78, 22.824], [5.482, 6.735, 20.878], [3.723, 2.616, 19.262], [8.97, 6.444, 18.742], [5.493, 9.265, 21.074], [1.988, 6.74, 20.873], [0.278, 7.874, 19.066], [3.753, 5.359, 19.06], [7.233, 1.522, 22.861], [0.24, 9.578, 22.89], [0.238, 1.521, 22.851], [9.031, 1.192, 18.774], [3.74, 8.148, 21.353], [7.233, 6.781, 22.832], [7.196, 3.838, 17.716], [0.051, 3.829, 15.395], [8.905, 2.552, 17.266], [5.627, 10.33, 17.259], [8.98, 6.737, 20.874], [7.243, 9.577, 22.895], [7.183, 5.346, 19.06], [2.146, 5.106, 17.094], [0.229, 0.054, 18.887], [1.988, 5.488, 22.462], [8.95, 10.292, 17.119], [7.233, 2.894, 21.387], [0.237, 2.613, 19.15], [7.257, 9.158, 17.683], [8.986, 5.488, 22.464], [8.159, 1.596, 12.988], [8.832, 7.772, 17.241], [5.491, 0.226, 22.478], [1.992, 1.484, 20.898], [0.229, 3.888, 17.443], [8.988, 9.265, 21.072], [1.991, 0.226, 22.476], [5.455, 2.608, 17.307], [1.941, 1.201, 18.711], [3.779, 9.288, 17.293], [3.774, 7.92, 19.084], [8.731, 7.666, 13.334], [8.42, 8.313, 10.705], [2.118, 7.822, 17.071], [7.11, 6.181, 15.015], [9.756, 1.153, 14.671], [7.197, 7.87, 19.245], [3.111, 6.526, 14.684], [3.257, 1.833, 13.944]]}, "structure_after_r2SCAN": {"cell_angstrom": [10.5, 10.5, 28.0], "elements": "Si O Si Si Si O O Si O O Si O O O O O Si O Si O O O O Si O Si Si O O O O Si O O O Si Si Si O O O Si Si Si Si O Si O O O O O O Si O O Si O O O O O O O O O Si O O Si O O Hf Hf O O O O Hf O Hf O O O O O O O Hf O O O O Hf Hf O O O Hf Hf O O Hf Hf O O O Hf O O O O O O O Hf Hf O Hf O O O O O O O O Hf O Hf O Hf Hf O O Hf O Hf O Hf O Hf Hf O O O O Ra Ra O Ra Ra", "tags": "00010100000110000111010101100011010000111011011010101100001101001110101121222121112211121121222212212221221122112221221111221112121121122122111111111111", "positions_angstrom": [[4.517, 4.554, 6.085], [3.075, 4.313, 6.779], [4.161, 9.939, 6.102], [8.297, 7.303, 11.704], [8.043, 7.101, 6.168], [4.253, 0.162, 10.103], [4.951, 3.144, 5.429], [3.866, 0.668, 8.583], [1.1, 3.578, 8.445], [8.564, 9.489, 8.534], [5.426, 1.963, 6.446], [10.138, 10.359, 10.542], [7.446, 0.509, 10.635], [9.339, 2.092, 8.174], [1.422, 2.11, 6.338], [8.844, 5.83, 5.572], [1.598, 0.598, 6.919], [6.739, 6.91, 11.849], [3.684, 9.326, 10.924], [6.09, 10.535, 13.012], [9.036, 8.365, 6.23], [4.205, 9.952, 14.985], [6.899, 2.22, 7.011], [0.625, 4.69, 13.746], [2.257, 0.732, 8.397], [5.917, 3.973, 12.339], [8.62, 9.983, 10.104], [7.51, 6.721, 7.666], [4.508, 1.939, 7.8], [8.569, 0.456, 6.277], [0.567, 6.36, 13.971], [8.987, 4.51, 11.501], [5.689, 4.797, 7.192], [5.701, 2.391, 11.841], [2.621, 10.382, 5.883], [6.006, 6.187, 7.964], [9.541, 4.578, 6.287], [8.461, 1.982, 6.792], [4.893, 5.151, 11.659], [5.845, 6.069, 9.521], [9.142, 6.079, 11.071], [9.264, 9.726, 7.066], [4.999, 9.47, 13.65], [10.446, 7.861, 13.687], [1.624, 3.633, 6.892], [2.112, 9.307, 10.569], [0.895, 9.911, 11.508], [5.227, 0.574, 5.631], [5.469, 7.976, 13.851], [0.638, 4.596, 6.028], [1.255, 0.607, 12.492], [5.017, 7.252, 7.244], [10.662, 8.813, 14.948], [5.416, 6.549, 10.979], [9.304, 4.631, 7.921], [4.519, 5.859, 5.094], [5.155, 7.275, 5.617], [0.322, 10.137, 7.111], [7.424, 4.306, 11.803], [4.414, 7.838, 10.782], [6.736, 7.377, 5.233], [2.07, 4.333, 13.196], [4.384, 8.617, 5.196], [4.37, 9.854, 7.742], [9.816, 4.285, 12.86], [9.635, 3.58, 10.353], [6.872, 1.161, 12.075], [8.979, 3.137, 5.77], [0.528, 8.534, 12.346], [10.008, 3.449, 8.806], [3.806, 9.632, 12.505], [5.608, 4.167, 13.891], [3.983, 2.885, 21.057], [2.285, 6.548, 18.343], [9.227, 1.474, 20.572], [3.986, 1.512, 22.531], [2.236, 4.003, 20.755], [3.95, 0.131, 18.517], [0.485, 2.888, 21.052], [5.704, 5.085, 16.872], [5.742, 1.194, 18.464], [2.311, 2.606, 16.916], [5.732, 1.474, 20.571], [3.981, 6.772, 22.502], [2.126, 10.344, 16.786], [0.518, 5.388, 18.499], [7.537, 0.095, 18.816], [2.238, 9.259, 20.743], [5.693, 6.542, 18.428], [7.484, 2.602, 18.951], [7.484, 4.333, 22.576], [9.078, 5.041, 16.872], [3.98, 4.33, 22.577], [0.487, 8.142, 21.023], [5.732, 5.481, 22.141], [9.232, 4.0, 20.76], [5.842, 7.82, 16.836], [3.99, 9.568, 22.561], [9.237, 0.218, 22.149], [0.48, 9.086, 17.044], [5.732, 4.0, 20.765], [0.486, 4.333, 22.57], [7.487, 8.139, 21.027], [4.006, 3.877, 17.409], [0.483, 6.772, 22.495], [5.729, 6.728, 20.549], [3.978, 2.606, 18.949], [9.216, 6.45, 18.401], [5.741, 9.257, 20.746], [2.236, 6.732, 20.545], [0.509, 7.876, 18.742], [3.986, 5.352, 18.767], [7.481, 1.514, 22.533], [0.488, 9.57, 22.561], [0.486, 1.514, 22.522], [9.267, 1.194, 18.45], [3.988, 8.14, 21.025], [7.481, 6.773, 22.504], [7.45, 3.842, 17.416], [0.377, 3.857, 15.108], [9.159, 2.558, 16.943], [5.879, 10.326, 16.963], [9.228, 6.729, 20.546], [7.49, 9.569, 22.566], [7.432, 5.345, 18.747], [2.408, 5.108, 16.789], [0.456, 0.059, 18.6], [2.235, 5.481, 22.134], [9.179, 10.308, 16.829], [7.481, 2.886, 21.058], [0.483, 2.618, 18.833], [7.498, 9.167, 17.388], [9.234, 5.48, 22.136], [8.071, 1.752, 12.889], [9.048, 7.769, 16.907], [5.739, 0.218, 22.15], [2.24, 1.476, 20.57], [0.489, 3.901, 17.127], [9.236, 9.258, 20.744], [2.239, 0.218, 22.147], [5.725, 2.611, 17.015], [2.176, 1.203, 18.391], [3.992, 9.301, 16.971], [4.012, 7.91, 18.782], [8.86, 7.588, 13.236], [8.312, 8.601, 10.844], [2.355, 7.834, 16.756], [7.187, 6.255, 14.842], [9.872, 1.239, 14.438], [7.444, 7.865, 18.929], [3.408, 6.322, 14.361], [3.298, 1.883, 13.55]]}, "run_times": ["melt and quench of 2 cells with the learned potential PET-MAD, 64 runs (152 atoms): 1,861 to 4,522 s each on 4 vCPUs (AMD EPYC, Intel Xeon).", "r²SCAN relaxation, 128 runs (152 atoms): 225 to 1,373 s each on 16 vCPUs (AMD EPYC, Intel Xeon).", "HSE06 single point, 4 runs (152 atoms): 377 to 443 s each on 16 vCPUs (AMD EPYC)."]}